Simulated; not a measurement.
{"formula": "SrSnV2O8", "space_group": "P-3m1", "property": "band gap", "method": {"name": "HSE06, without phonons or spin–orbit coupling, but for the values that name the coupling", "program": "dft"}, "notes": ["HSE06's band edges were sought on its k-mesh, at points where the ground state's bands lie at or near their edges, and where its own levels pointed to a narrower gap. So a place that symmetry doesn't fix is usually taken from those bands, and is only rough.", "The change that spin–orbit coupling makes to the gap is from HSE06 made self-consistent with it.", "Coordinates of k are in the reciprocal axes of the conventional cell."], "caution": "The crystal's structure or ground state is in some doubt; see the notes after the results.", "values": {"band_gap_eV": 4.83, "gap_type": "indirect", "valence_top_at": "Γ", "conduction_bottom_at": "near k = (0.47, 0, 0.29)", "least_direct_gap_eV": 4.98, "least_direct_gap_at": "M", "band_gap_with_spin_orbit_eV": 4.83, "least_direct_gap_with_spin_orbit_eV": 4.98}, "structure": {"cell": {"a": 5.564, "c": 6.874}, "sites": [["Sr", "1a", 0, 0, 0], ["Sn", "1b", 0, 0, 0.5], ["V", "2d", "1/3", "2/3", 0.2363], ["O", "2d", "1/3", "2/3", 0.999], ["O", "6i", 0.1617, 0.8383, 0.3102]], "relaxed_in": "r²SCAN", "starting_structure": "a calculated one from the Alexandria database"}, "ground_state": {"method": "r²SCAN", "program": "dft", "energy_above_hull_meV_per_atom": 33, "band_gap_eV": 3.66, "band_gap_with_spin_orbit_eV": 3.66, "magnetic_order": "none"}, "notes_on_the_results": {"notes": ["The remaining notes are on the crystal's structure and ground state.", "The crystal lies 33 meV per atom above another structure of this formula, one built by analogy with a form of SrSnP₂O₈, in space group C2/c."], "on_the_method": {"known_error": "In our tests on 35 oxides of early transition metals to which it gave over 4 eV, HSE06's gap was always wider than the measured one, mostly an edge of absorption, by 1.0 eV on average."}}, "run_times": {"this_property": ["HSE06 single point with band energies, 2 runs (12 atoms): 13 s (18 k-points, bands at 2 k-points) and 16 s (36 k-points, bands at 4 k-points) on 16 vCPUs (AMD EPYC).", "HSE06+SOC single point with band energies (12 atoms, 18 k-points, bands at 2 k-points): 71 s on 16 vCPUs (AMD EPYC).", "Together these used 27 vCPU-minutes."]}}